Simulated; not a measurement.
{"formula": "HfRhIr", "space_group": "P6_3/mmc", "property": "relaxed structure and formation energy", "method": {"name": "r²SCAN", "program": "dft", "known_error": "On alloys and other crystals with few anions or none in our tests, it missed measured formation enthalpies by 0.05 eV per atom and volumes by 1.5% on average. Its competing phases and elements may have used any of our builds. Put on one zero, their energies agreed within 0.13 meV per atom in nine of ten, but about one magnetic run in fifty ended in another state."}, "notes": ["A learned potential took the relaxation's first steps, and DFT finished it. No distortion of lower symmetry was looked for, except any that an order of spins or orbitals brings, so the crystal may be unstable against one.", "The values with spin–orbit coupling rest on a further run, with no atom moved. All the others leave it out.", "The hull is built from a list of measured and predicted phases of these elements, in the same method. Most of those were relaxed by a learned potential and then loosely by DFT, which in a few left the potential's cell as it was.", "In our tests the cohesive energies of 22 transition metals missed by 0.4 eV per atom on average, and a compound carries its elements' errors in proportion.", "The states at the Fermi level are averaged over about 0.1 eV.", "The formation energy is relative to hcp Hf, fcc Rh and fcc Ir.", "Our list of phases has no other structure of this formula, so none was compared."], "structure": {"cell": {"a": 4.475, "c": 5.487}, "sites": [["Hf", "2c", "1/3", "2/3", 0.25], ["Rh", "2d", "1/3", "2/3", 0.75], ["Ir", "2a", 0, 0, 0]], "relaxed_in": "r²SCAN", "before_relaxation": {"source": "a calculated one from the Alexandria database", "space_group": "P6_3/mmc", "cell": {"a": 4.493, "c": 5.55}, "sites": [["Hf", "2c", "1/3", "2/3", 0.25], ["Rh", "2d", "1/3", "2/3", 0.75], ["Ir", "2a", 0, 0, 0]]}}, "values": {"formation_energy_eV_per_atom": -0.837, "energy_above_hull_meV_per_atom": 78, "cohesive_energy_eV_per_atom": 7.15, "band_gap_eV": 0.0, "states_at_fermi_level_per_eV_per_atom": 0.58, "unenhanced_sommerfeld_coefficient_mJ_per_K2_per_mol_of_atoms": 1.36, "density_g_per_cm3": 16.53, "volume_Å3_per_atom": 15.86, "magnetic_order": "none", "formation_energy_with_spin_orbit_eV_per_atom": -0.841, "band_gap_with_spin_orbit_eV": 0.0, "states_at_fermi_level_with_spin_orbit_per_eV_per_atom": 0.49, "dimensions_of_bonding": 3, "is_polar": false, "nearest_neighbours_Å": {"Hf–Rh": 2.58, "Ir–Ir": 2.74}, "neighbours": {"Hf": "5 Rh (3 at 2.58 and 2 at 2.74 Å) and 6 Ir at 2.93 Å", "Rh": "5 Hf (3 at 2.58 and 2 at 2.74 Å) and 6 Ir at 2.93 Å", "Ir": "2 Ir at 2.74 Å, 6 Hf at 2.93 Å and 6 Rh at 2.93 Å"}, "shortest_distances_of_other_pairs_Å": {"Hf–Hf": 3.77, "Rh–Rh": 3.77}, "lowest_mixture_of_other_formulas": [{"formula": "Hf3Rh5", "space_group": "Pbam", "share_of_atoms": 0.533, "formation_energy_eV_per_atom": -0.945, "structure_is_from": "the Materials Project"}, {"formula": "HfIr3", "space_group": "Pm-3m", "share_of_atoms": 0.267, "formation_energy_eV_per_atom": -0.848, "structure_is_from": "the Materials Project"}, {"formula": "HfIr2", "space_group": "I4_1/amd", "share_of_atoms": 0.2, "formation_energy_eV_per_atom": -0.923, "structure_is_from": "OQMD"}], "energy_above_that_mixture_meV_per_atom": 78}, "notes_on_the_results": {"notes": ["No lower state came from starting with parallel or opposed spins."]}, "run_times": {"relaxation_and_ground_state": ["The learned potential PET-MAD, first guess at the structure, which DFT may not use (6 atoms): 14 s on 4 vCPUs (AMD EPYC).", "r²SCAN single point, 9 runs: from 9 s (6 atoms, 100 k-points, spin-polarised) to 44 s (12 atoms, 256 k-points, spin-polarised, light settings) on 4 vCPUs (Intel Xeon), summing to 2.4 min.", "r²SCAN single point, 3 runs (12 atoms, spin-polarised, light settings): from 6 s (224 k-points) to 9 s (256 k-points) on 16 vCPUs (AMD EPYC), summing to 21 s.", "r²SCAN relaxation, 2 runs (6 atoms, 4 steps): 14 s (567 k-points) and 19 s (1,089 k-points) on 4 vCPUs (Intel Xeon).", "r²SCAN single point with band energies (6 atoms, 567 k-points, bands at 201 k-points): 13 s on 4 vCPUs (Intel Xeon).", "r²SCAN single point with density of states (6 atoms, 294 k-points, 2,352-point k-mesh for the density of states): 14 s on 4 vCPUs (Intel Xeon).", "r²SCAN+SOC single point with density of states (6 atoms, 294 k-points, 2,352-point k-mesh for the density of states): 20 s on 16 vCPUs (Intel Xeon).", "Together these used 25 vCPU-minutes."]}}